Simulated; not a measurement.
{"formula": "Ni3Co3Te8", "space_group": "R-3m", "property": "relaxed structure and formation energy", "method": {"name": "r²SCAN", "program": "dft", "known_error": "On compounds other than oxides and halides in our tests, it missed measured formation enthalpies by 0.06 eV per atom and volumes by 1.6% on average. Its competing phases and elements may have used any of our builds. Put on one zero, their energies agreed within 0.13 meV per atom in nine of ten, but about one magnetic run in fifty ended in another state."}, "notes": ["A learned potential took the relaxation's first steps, and DFT finished it. No distortion of lower symmetry was looked for, except any that an order of spins or orbitals brings, so the crystal may be unstable against one.", "The values with spin–orbit coupling rest on a further run, with no atom moved. All the others leave it out.", "The hull is built from a list of measured and predicted phases of these elements, in the same method. Most of those were relaxed by a learned potential and then loosely by DFT, which in a few left the potential's cell as it was.", "In our tests the cohesive energies of 22 transition metals missed by 0.4 eV per atom on average, and a compound carries its elements' errors in proportion.", "The states at the Fermi level are averaged over about 0.1 eV.", "A label such as Ni1 counts that element's sites, in the structure's order.", "The formation energy is relative to ferromagnetic fcc Ni, ferromagnetic fcc Co (lower in r²SCAN than its usual form) and trigonal Te.", "Our list of phases has no other structure of this formula, so none was compared."], "structure": {"cell": {"a": 7.455, "c": 18.432}, "sites": [["Ni", "3a", 0, 0, 0], ["Ni", "6c", 0, 0, 0.3744], ["Co", "9d", 0.5, 0, 0.5], ["Te", "6c", 0, 0, 0.2409], ["Te", "18h", 0.1556, 0.8444, 0.0877]], "relaxed_in": "r²SCAN", "before_relaxation": {"source": "a calculated one from the Alexandria database", "space_group": "R-3m", "cell": {"a": 7.495, "c": 18.533}, "sites": [["Ni", "3a", 0, 0, 0], ["Ni", "6c", 0, 0, 0.3743], ["Co", "9d", 0.5, 0, 0.5], ["Te", "6c", 0, 0, 0.2404], ["Te", "18h", 0.1552, 0.8448, 0.0881]]}}, "values": {"formation_energy_eV_per_atom": -0.197, "energy_above_hull_meV_per_atom": 0, "cohesive_energy_eV_per_atom": 3.5, "band_gap_eV": 0.0, "states_at_fermi_level_per_eV_per_atom": 0.42, "unenhanced_sommerfeld_coefficient_mJ_per_K2_per_mol_of_atoms": 0.99, "density_g_per_cm3": 7.71, "volume_Å3_per_atom": 21.12, "magnetic_order": "none", "formation_energy_with_spin_orbit_eV_per_atom": -0.191, "band_gap_with_spin_orbit_eV": 0.0, "states_at_fermi_level_with_spin_orbit_per_eV_per_atom": 0.42, "dimensions_of_bonding": 3, "is_polar": false, "nearest_neighbours_Å": {"Ni–Te": 2.45, "Co–Te": 2.54}, "neighbours": {"Ni1": "6 Te at 2.58 Å [NiTe₆ octahedron, angles 85 to 95°]", "Ni2": "4 Te (3 at 2.45 and 1 at 2.46 Å) [NiTe₄ tetrahedron]", "Co": "6 Te (4 at 2.54 and 2 at 2.55 Å) [CoTe₆ octahedron, angles 86 to 94°]", "Te1": "1 Ni at 2.46 Å and 3 Co at 2.55 Å", "Te2": "2 Ni at 2.45 and 2.58 Å and 2 Co at 2.54 Å"}, "shortest_distances_of_other_pairs_Å": {"Co–Co": 3.73, "Ni–Co": 3.75}, "lowest_mixture_of_other_formulas": [{"formula": "NiCo2Te4", "space_group": "Fd-3m", "share_of_atoms": 0.5, "formation_energy_eV_per_atom": -0.179, "structure_is_by_analogy": true}, {"formula": "Ni2CoTe4", "space_group": "Imma", "share_of_atoms": 0.5, "formation_energy_eV_per_atom": -0.209, "structure_is_by_analogy": true}], "energy_above_that_mixture_meV_per_atom": -3}, "notes_on_the_results": {"notes": ["Through its 6 Te, Ni1 shares edges with 6 Co, and corners with 6 Ni (Ni–Te–Ni 121°). Through its 4 Te, Ni2 shares corners with 3 Ni (Ni–Te–Ni 121°) and 9 Co. Through its 6 Te, Co shares edges with 2 Ni and 4 Co, and corners with 6 Ni.", "The relaxed crystal is itself among the listed phases, one from Alexandria.", "No lower state came from starting with parallel or opposed spins."]}, "run_times": {"relaxation_and_ground_state": ["The learned potential PET-OMat, first guess at the structure, which DFT may not use (14 atoms): 9 s on 4 vCPUs (AMD EPYC).", "r²SCAN single point, 6 runs (14 atoms): from 16 s (3×3×3 k-mesh, spin-polarised) to 48 s (5×5×5 k-mesh, spin-polarised, light settings) on 4 vCPUs (AMD EPYC), summing to 3.0 min.", "r²SCAN single point, 16 runs: from 11 s (14 atoms, 7×7×7 k-mesh) to 98 s (28 atoms, 64 k-points, spin-polarised, light settings) on 16 vCPUs (AMD EPYC), summing to 9.4 min.", "r²SCAN relaxation (14 atoms, 5×5×5 k-mesh, 5 steps): 10 s on 16 vCPUs (AMD EPYC).", "r²SCAN single point with band energies (14 atoms, 196 k-points, bands at 101 k-points): 20 s on 16 vCPUs (AMD EPYC).", "r²SCAN single point with density of states (14 atoms, 4×4×4 k-mesh, 8×8×8 k-mesh for the density of states): 13 s on 16 vCPUs (AMD EPYC).", "r²SCAN+SOC single point with density of states (14 atoms, 4×4×4 k-mesh, 8×8×8 k-mesh for the density of states): 38 s on 16 vCPUs (AMD EPYC).", "Together these used 3.1 vCPU-hours."]}}